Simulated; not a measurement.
{"material": "amorphous Zr₆₂N₃₈", "nominal_atomic_percent": {"N": 38.0, "Zr": 62.0}, "how_its_cells_were_made": "The learned potential PET-MAD-S 1.6 cooled 6 melts of about 100 atoms (starting temperature 3600 to 3900 K) at 240 to 770 K/ps, with its pressure corrected to DFT's, to 45% of their starting temperature, and then to 300 K in a few ps. VASP, in r²SCAN at one k-point, without spin, then relaxed each glass's atoms and volume at 0 K. Springs keep nitrogen atoms from pairing while a cell is hot, so a real melt might lose that nitrogen as gas. So fast a quench leaves more disorder than a real glass has, and the composition may really crystallise or unmix.", "cell": "Number 1 of 4. One cell's values scatter about the glass's.", "atoms_in_the_cell": {"N": 38, "Zr": 62}, "structure": {"method": "A learned potential's quench, relaxed in r²SCAN by VASP.", "cubic_cell_side_angstrom": 11.654, "positions_angstrom": {"N": [[1.18, 1.95, 11.19], [3.02, 10.64, 1.89], [6.0, 6.6, 1.11], [7.33, 9.79, 0.3], [2.08, 10.69, 4.51], [3.38, 2.09, 1.54], [11.27, 5.91, 7.72], [6.81, 0.53, 1.83], [10.74, 10.51, 0.84], [0.75, 7.93, 11.21], [7.33, 4.0, 0.78], [4.98, 6.53, 9.8], [6.68, 1.36, 6.26], [4.65, 10.43, 11.38], [6.34, 4.15, 9.39], [5.76, 6.07, 4.2], [9.97, 3.17, 0.71], [6.8, 8.49, 9.09], [11.34, 2.75, 8.7], [1.19, 5.15, 10.38], [11.15, 3.03, 4.6], [4.94, 10.34, 3.99], [9.19, 8.74, 2.64], [10.89, 11.38, 5.72], [9.4, 5.06, 10.07], [4.62, 3.58, 6.44], [6.96, 3.01, 3.43], [8.24, 7.93, 5.3], [11.37, 7.11, 5.15], [3.01, 11.52, 7.6], [8.69, 0.3, 3.9], [3.2, 5.13, 4.07], [2.35, 7.97, 5.17], [8.62, 10.96, 8.14], [11.07, 6.2, 2.11], [0.27, 11.35, 8.74], [2.37, 7.42, 2.01], [5.5, 8.32, 6.17]], "Zr": [[7.99, 3.2, 10.58], [1.21, 4.42, 8.29], [3.97, 10.01, 6.02], [4.42, 4.86, 8.19], [3.09, 9.03, 3.4], [11.2, 2.18, 6.61], [4.41, 1.45, 6.75], [8.39, 9.55, 10.01], [11.02, 3.97, 2.65], [5.46, 2.42, 1.57], [4.04, 6.68, 5.4], [10.69, 1.02, 3.91], [8.38, 2.25, 1.92], [6.84, 3.34, 7.38], [6.59, 0.17, 11.3], [1.13, 6.05, 0.75], [7.41, 6.22, 9.2], [2.84, 0.48, 0.29], [2.63, 8.95, 0.43], [0.44, 9.21, 5.01], [4.21, 6.35, 2.29], [4.32, 10.94, 9.3], [6.51, 0.36, 4.22], [9.17, 9.79, 4.52], [1.6, 1.3, 9.12], [4.89, 7.92, 8.14], [1.34, 6.46, 3.75], [1.39, 7.17, 6.99], [5.36, 10.45, 1.8], [9.9, 7.41, 6.75], [10.59, 10.15, 7.56], [0.82, 10.75, 2.28], [6.85, 0.57, 8.43], [7.24, 6.11, 5.88], [7.4, 9.24, 7.11], [9.34, 5.4, 0.59], [5.28, 3.85, 4.47], [8.76, 10.83, 1.79], [9.58, 6.78, 3.68], [7.6, 7.98, 1.38], [2.54, 3.59, 2.7], [0.08, 10.1, 10.69], [3.37, 0.56, 3.53], [11.07, 1.1, 0.58], [9.96, 0.91, 9.2], [2.4, 3.64, 5.64], [6.23, 8.48, 4.19], [5.56, 8.35, 11.01], [1.98, 9.7, 8.51], [9.75, 4.34, 8.08], [5.6, 5.07, 11.32], [11.29, 4.93, 5.6], [1.48, 0.14, 6.17], [8.73, 0.56, 6.25], [11.31, 3.61, 10.72], [8.67, 3.49, 4.72], [10.92, 8.35, 1.39], [11.11, 6.79, 9.8], [7.06, 5.22, 2.57], [2.76, 6.7, 9.98], [4.97, 2.39, 9.83], [2.67, 3.55, 11.36]]}}, "density": {"method": "The volume that VASP's r²SCAN gave after the learned potential's quench.", "known_error": "Against 31 measured amorphous metals it was 3% high on average, and its root-mean-square error in a change was 9%.", "g_per_cm3": 6.49}, "resistivity": {"method": "Calculated by the Kubo–Greenwood formula, in r²SCAN without spin, by our plane-wave PAW DFT code, at 500 eV on a shifted 3×3×3 mesh. The formula's delta function is broadened to a half-width of 0.1 eV at 1/e of its height. The conductivity is averaged over the axes. The structure is VASP's relaxed one, with no thermal motion, so the temperature enters only by the Fermi function. Spin–orbit coupling, localisation beyond the cell, and a real sample's impurities, voids and surfaces are left out.", "known_error": "It narrowly missed our bar on 93 measured amorphous metals with under 40% of Mn, Fe and Co. It was about 10% low on average, and the root-mean-square error of the logarithm was 26% (32% among films), against 53% for one constant. By a split made afterwards, the 71 that are based on transition metals give 21% against 28%, with 83% of clearly different pairs in the right order, where our bar is 85%. All ten that measure over 300 µΩ cm came out at 0.4 to 0.7 of that. Only one of the 93 held nitrogen, and none was a boride or phosphide of an early transition metal.", "cautions": ["Some of these results are doubtful; see the notes after them."], "at_300_k_microohm_cm": 303.0, "at_other_broadenings_microohm_cm": {"0.05 eV": 349.0, "0.2 eV": 268.0, "0.4 eV": 245.0}, "notes_on_the_results": {"cautions": ["In this cell, the program found no broadening at which the conductivity is level at 300 K.", "The ten checked alloys that were calculated at over 200 µΩ cm came out at 0.5 to 1.4 of their measured values, and mostly too low."]}}, "density_of_states": {"method": "Our sums over the same levels, in r²SCAN without spin, by our plane-wave PAW DFT code, each broadened by exp(−x²/s²) with s = 0.15 eV, and counting both spins.", "known_error": "It wasn't checked against measurements. A measured Sommerfeld coefficient is larger than the bare one, by the electrons' coupling to vibrations and spins.", "at_the_fermi_level_per_ev_and_atom": 0.47}, "run_times": ["r²SCAN ground state and Kubo–Greenwood sums in our DFT code (100 atoms): 153 s on 16 vCPUs (AMD EPYC)."]}